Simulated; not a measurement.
{"material": "amorphous SiO₂/largely crystalline HfO₂ with an oxide layer of 75% Ce and 25% Nb", "family": "dipole layers between amorphous silica and largely crystalline hafnia", "design": {"dopant": "Nb", "codopant": "Ce", "share": 75}, "added_cations_1e14_per_cm2": {"Ce": 5.44, "Nb": 1.81}, "method": "Learned potentials made this structure. NEP89 quenched the two films, and PET-MAD relaxed them, and then, with every mass set to 25 u, melted the middle of the stack at 5000 K, held it at 3200 K for 4.5 ps, cooled it to 1400 K in 9 ps and then to 100 K, and relaxed it. r²SCAN at 500 eV (PAW, Γ point, dipole correction) then relaxed it for up to 12 steps, towards 0.12 eV/Å. Atoms tagged 0 stayed where the potentials put them, and those tagged 2 moved as one body. The undoped stacks' and crystalline oxides' values were calculated beforehand in the DFT code, with the same PAW files. A threshold shift is the vacuum step of a blank, which is the same stack with a layer of HfO₂, less this stack's.", "check_against_measurements": "This method missed its check: for six elements, differences between mean shifts were 0.32 V off, where 0.25 was allowed and predicting no change gives 0.44. That supports a large change's direction, and not its size. The other quantities are unchecked. No measured shift was compared for Ce. No measured shift was compared for Nb.", "limits": "There is no silicon channel, gate metal or fixed charge, and the layer was put at the interface by hand. The potentials have no explicit long-range electrostatics. PET-MAD's energies favour large dipoles more than r²SCAN's do, so it probably exaggerates differences between layers. The slab's free faces can set its gap. The melt's height is fixed by an assumed volume for each oxide, which the added thickness mostly repeats.", "note": "This is one small glass. Its step scatters from glass to glass by 0.6 to 1.2 V, depending on the layer, so only the mean of many is a prediction. A state's shares are as the DFT code divides it among the atoms, and another division would give other shares.", "zero_of_the_shifts": "The blank only adds HfO₂ to HfO₂, which should shift nothing, yet its vacuum step lies 0.26 ± 0.05 V from that of the stack with no layer, for an unknown cause. So the zero of these shifts is unsure by about that much, and those from the blank were mostly more negative than the measured ones.", "threshold_shift_of_all_cells_V": {"mean": -0.548, "standard_error": 0.058, "cells": 121, "mean_from_the_stack_with_no_layer": -0.285}, "r2SCAN": {"vacuum_step_hafnia_less_silica_eV": -1.713, "slab_gap_eV": 1.72, "highest_filled_state_shares": {"O": 0.9, "Si": 0.0, "Hf": 0.01, "Ce": 0.07, "Nb": 0.01}, "lowest_empty_state_shares": {"O": 0.04, "Si": 0.0, "Hf": 0.0, "Ce": 0.96, "Nb": 0.0}, "threshold_shift_V": -0.116, "largest_force_left_eV_per_angstrom": 0.08, "dopants": {"Ce": {"effective_coordination_number": 5.11, "oxygen_bond_angstrom": 2.236, "share_of_its_oxygens_on_Si": 0.3, "share_of_its_oxygens_on_Hf": 0.59}, "Nb": {"effective_coordination_number": 4.94, "oxygen_bond_angstrom": 1.962, "share_of_its_oxygens_on_Si": 0.1, "share_of_its_oxygens_on_Hf": 0.5}}, "Si_O_Si_bridges": 44, "oxygens_on_one_Si": 8, "O_O_bonds": 0}, "structure_from_the_learned_potentials": {"cell_angstrom": [10.5, 10.5, 29.0], "elements": "O O Si O O Si O O O O Si Si O Si O O Si Si Si O Si O O O Si Si O O O O Si Si O O O O Si O O O O O Si O Si Si O Si O O O O Si O O O O O O O O Si O Si Si Si O O Si O O O O O Hf O O O O O O Hf Hf Hf Hf O Hf Hf O O O O O O O Hf O Hf O O O O O O Hf O Hf Hf O O Hf O Hf O O O O O Hf Hf Hf O O Hf O O O Hf O O O Hf Hf O O Hf O O O O Hf Hf O O O O O O Ce Nb O Nb Ce O Ce O Ce O O Ce O O O O O O O Ce O", "tags": "1001110011011110011100101001010001101000000101000011000101100111111101012112212121111221111122222121122112221122212211111111222211122122121122221111111111111111111111111", "positions_angstrom": [[8.029, 2.647, 11.803], [4.109, 6.675, 7.201], [1.584, 4.051, 7.724], [7.919, 8.89, 13.605], [6.758, 4.725, 11.234], [1.052, 4.194, 12.28], [2.352, 7.379, 5.448], [8.678, 5.124, 7.341], [2.845, 1.988, 9.716], [8.756, 3.665, 9.433], [1.629, 8.667, 6.168], [7.096, 3.776, 12.546], [5.397, 7.476, 13.736], [1.532, 8.87, 9.354], [6.632, 0.175, 12.08], [1.655, 8.47, 7.795], [7.398, 9.168, 8.257], [5.104, 10.462, 11.64], [9.331, 10.272, 10.294], [2.51, 3.648, 11.793], [3.836, 0.393, 6.026], [2.869, 3.189, 7.256], [5.224, 8.994, 16.154], [0.127, 3.354, 7.56], [4.66, 7.467, 12.264], [7.943, 5.652, 5.977], [7.91, 9.407, 5.157], [0.062, 9.45, 9.682], [6.96, 10.434, 7.337], [1.83, 7.645, 10.361], [5.672, 6.67, 7.621], [6.789, 10.482, 5.716], [5.194, 10.15, 5.476], [2.663, 9.97, 9.605], [3.087, 7.2, 12.706], [5.534, 3.272, 6.382], [1.618, 7.222, 11.917], [0.074, 8.82, 5.68], [6.182, 8.06, 8.317], [6.534, 6.389, 6.29], [7.602, 4.289, 5.105], [2.514, 9.981, 5.774], [3.943, 3.288, 6.027], [4.962, 0.554, 10.131], [9.007, 8.393, 5.883], [7.966, 10.341, 12.895], [3.984, 0.674, 7.632], [2.973, 6.073, 6.195], [8.116, 2.613, 7.008], [3.692, 1.853, 5.272], [10.47, 3.351, 11.444], [1.888, 4.329, 9.307], [9.042, 3.619, 7.856], [3.614, 4.779, 5.373], [7.008, 1.477, 5.072], [4.974, 6.456, 11.026], [8.846, 6.849, 5.33], [0.946, 5.763, 11.925], [1.167, 7.619, 18.223], [8.65, 8.45, 7.481], [5.913, 5.393, 8.589], [3.632, 0.683, 9.217], [9.509, 1.337, 9.952], [9.19, 2.747, 10.694], [2.94, 3.501, 10.24], [5.569, 5.165, 10.228], [7.878, 4.522, 13.776], [4.46, 4.002, 10.123], [7.038, 2.917, 5.842], [7.944, 9.659, 9.681], [1.665, 5.462, 6.946], [4.193, 0.629, 12.799], [0.47, 5.896, 23.922], [3.975, 5.933, 20.179], [7.837, 4.132, 19.772], [8.11, 7.637, 21.913], [5.39, 0.642, 22.108], [1.335, 4.15, 18.134], [8.155, 2.386, 23.867], [3.782, 7.734, 18.04], [0.465, 2.396, 23.927], [0.045, 2.433, 18.506], [2.602, 7.639, 19.747], [5.301, 2.325, 18.452], [0.028, 5.884, 18.531], [0.463, 9.399, 23.928], [6.862, 4.137, 23.494], [7.921, 7.497, 19.837], [8.972, 9.408, 20.171], [9.223, 0.755, 18.239], [7.806, 9.843, 16.082], [9.254, 4.114, 18.355], [8.11, 4.135, 21.909], [8.155, 9.382, 23.873], [5.389, 4.142, 22.104], [1.612, 7.647, 23.499], [0.14, 0.644, 22.111], [2.651, 0.625, 19.765], [2.86, 7.653, 21.912], [9.271, 2.383, 20.258], [6.603, 4.064, 18.016], [8.11, 0.634, 21.915], [5.389, 7.645, 22.107], [4.026, 2.325, 20.251], [6.894, 8.121, 15.209], [0.138, 7.647, 22.112], [4.274, 2.392, 22.394], [6.861, 7.637, 23.498], [1.413, 9.419, 19.99], [1.496, 2.366, 19.943], [1.61, 0.647, 23.502], [8.159, 5.881, 23.868], [9.526, 2.391, 22.396], [2.634, 2.053, 15.437], [5.713, 2.39, 23.922], [2.906, 9.398, 23.872], [5.761, 3.13, 13.203], [9.28, 5.86, 20.262], [2.676, 4.125, 19.79], [10.45, 9.286, 18.512], [7.957, 0.787, 19.808], [0.138, 2.217, 16.472], [8.658, 7.064, 15.244], [5.042, 9.446, 18.145], [2.861, 4.145, 21.908], [2.911, 5.897, 23.863], [2.908, 2.4, 23.87], [9.528, 5.891, 22.396], [10.399, 9.615, 16.548], [4.01, 9.386, 20.153], [6.412, 0.396, 18.623], [9.524, 9.394, 22.399], [6.859, 0.637, 23.499], [6.38, 8.118, 18.793], [5.717, 5.89, 23.918], [4.278, 5.894, 22.39], [6.752, 5.824, 19.909], [0.14, 4.142, 22.11], [1.486, 5.855, 19.993], [8.09, 2.505, 16.141], [1.615, 4.144, 23.497], [4.273, 9.394, 22.397], [5.712, 9.39, 23.925], [2.86, 0.651, 21.915], [6.727, 2.452, 19.987], [3.511, 5.592, 16.084], [1.443, 6.926, 15.089], [8.082, 0.982, 14.042], [3.392, 7.586, 15.424], [8.88, 0.881, 15.814], [1.33, 0.588, 18.044], [1.458, 0.661, 15.963], [4.809, 1.758, 14.515], [10.287, 5.361, 16.457], [1.632, 4.404, 15.797], [0.923, 4.024, 13.872], [8.176, 4.797, 15.878], [0.662, 8.24, 12.709], [4.022, 3.966, 18.305], [10.304, 8.352, 14.643], [5.364, 2.112, 16.379], [9.197, 7.549, 18.314], [0.074, 0.493, 14.637], [3.914, 0.701, 18.188], [4.782, 8.892, 11.551], [2.419, 9.624, 15.462], [9.235, 10.232, 11.899], [5.264, 5.864, 18.147], [6.465, 6.345, 16.33]]}, "structure_after_r2SCAN": {"cell_angstrom": [10.5, 10.5, 29.0], "elements": "O O Si O O Si O O O O Si Si O Si O O Si Si Si O Si O O O Si Si O O O O Si Si O O O O Si O O O O O Si O Si Si O Si O O O O Si O O O O O O O O Si O Si Si Si O O Si O O O O O Hf O O O O O O Hf Hf Hf Hf O Hf Hf O O O O O O O Hf O Hf O O O O O O Hf O Hf Hf O O Hf O Hf O O O O O Hf Hf Hf O O Hf O O O Hf O O O Hf Hf O O Hf O O O O Hf Hf O O O O O O Ce Nb O Nb Ce O Ce O Ce O O Ce O O O O O O O Ce O", "tags": "1001110011011110011100101001010001101000000101000011000101100111111101012112212121111221111122222121122112221122212211111111222211122122121122221111111111111111111111111", "positions_angstrom": [[7.994, 2.429, 11.691], [4.109, 6.675, 7.201], [1.584, 4.051, 7.724], [7.837, 8.602, 13.409], [6.719, 4.548, 11.156], [1.028, 4.055, 12.182], [2.352, 7.379, 5.448], [8.678, 5.124, 7.341], [2.752, 1.883, 9.699], [8.736, 3.606, 9.424], [1.629, 8.667, 6.168], [7.004, 3.519, 12.404], [5.314, 7.238, 13.586], [1.528, 8.788, 9.354], [6.496, -0.028, 12.063], [1.655, 8.47, 7.795], [7.398, 9.168, 8.257], [5.011, 10.235, 11.516], [9.333, 10.187, 10.271], [2.526, 3.587, 11.738], [3.836, 0.393, 6.026], [2.869, 3.189, 7.256], [5.147, 8.631, 15.967], [0.127, 3.354, 7.56], [4.575, 7.271, 12.127], [7.943, 5.652, 5.977], [7.91, 9.407, 5.157], [0.06, 9.331, 9.72], [6.96, 10.434, 7.337], [1.823, 7.493, 10.272], [5.672, 6.67, 7.621], [6.789, 10.482, 5.716], [5.194, 10.15, 5.476], [2.664, 9.875, 9.632], [3.003, 7.081, 12.612], [5.534, 3.272, 6.382], [1.544, 7.085, 11.811], [0.074, 8.82, 5.68], [6.182, 8.06, 8.317], [6.534, 6.389, 6.29], [7.602, 4.289, 5.105], [2.514, 9.981, 5.774], [3.943, 3.288, 6.027], [4.941, 0.456, 10.071], [9.007, 8.393, 5.883], [7.862, 10.102, 12.801], [3.984, 0.674, 7.632], [2.973, 6.073, 6.195], [8.116, 2.613, 7.008], [3.692, 1.853, 5.272], [10.47, 3.192, 11.354], [1.897, 4.299, 9.307], [9.042, 3.619, 7.856], [3.614, 4.779, 5.373], [7.008, 1.477, 5.072], [4.828, 6.19, 10.971], [8.846, 6.849, 5.33], [0.866, 5.627, 11.864], [1.024, 7.244, 18.005], [8.65, 8.45, 7.481], [5.913, 5.393, 8.589], [3.589, 0.609, 9.195], [9.54, 1.229, 9.857], [9.177, 2.613, 10.615], [2.936, 3.4, 10.177], [5.538, 4.992, 10.149], [7.762, 4.215, 13.671], [4.479, 3.79, 9.975], [7.038, 2.917, 5.842], [7.926, 9.609, 9.693], [1.665, 5.462, 6.946], [3.992, 0.301, 12.638], [0.292, 5.518, 23.67], [3.823, 5.561, 19.915], [7.669, 3.772, 19.52], [7.933, 7.26, 21.662], [5.212, 0.264, 21.857], [1.186, 3.781, 17.943], [7.977, 2.008, 23.616], [3.628, 7.386, 17.785], [0.287, 2.018, 23.675], [-0.097, 2.076, 18.312], [2.458, 7.27, 19.503], [5.157, 1.963, 18.192], [-0.113, 5.528, 18.334], [0.285, 9.021, 23.677], [6.685, 3.759, 23.243], [7.765, 7.13, 19.589], [8.822, 9.038, 19.928], [9.082, 0.378, 17.999], [7.814, 9.418, 15.901], [9.102, 3.766, 18.109], [7.933, 3.757, 21.658], [7.977, 9.004, 23.622], [5.212, 3.764, 21.853], [1.435, 7.27, 23.248], [-0.038, 0.266, 21.859], [2.504, 0.277, 19.524], [2.682, 7.275, 21.661], [9.11, 2.011, 20.006], [6.453, 3.713, 17.762], [7.932, 0.256, 21.663], [5.212, 7.267, 21.855], [3.875, 1.959, 20.001], [6.822, 7.798, 15.031], [-0.04, 7.269, 21.861], [4.097, 2.015, 22.142], [6.683, 7.26, 23.246], [1.263, 9.061, 19.745], [1.341, 2.01, 19.75], [1.433, 0.269, 23.251], [7.982, 5.504, 23.616], [9.348, 2.013, 22.145], [2.485, 1.819, 15.257], [5.536, 2.012, 23.67], [2.728, 9.02, 23.621], [5.648, 2.866, 12.995], [9.116, 5.486, 20.023], [2.544, 3.758, 19.552], [10.312, 8.912, 18.297], [7.802, 0.415, 19.559], [-0.02, 1.877, 16.275], [8.562, 6.704, 15.008], [4.892, 9.093, 17.943], [2.683, 3.767, 21.657], [2.733, 5.519, 23.612], [2.73, 2.022, 23.619], [9.35, 5.513, 22.144], [10.401, 9.261, 16.344], [3.853, 9.019, 19.911], [6.268, 0.031, 18.378], [9.346, 9.016, 22.148], [6.682, 0.259, 23.248], [6.225, 7.769, 18.583], [5.539, 5.513, 23.667], [4.1, 5.516, 22.139], [6.595, 5.462, 19.631], [-0.038, 3.764, 21.859], [1.338, 5.489, 19.778], [7.957, 2.171, 16.048], [1.438, 3.766, 23.246], [4.096, 9.016, 22.146], [5.535, 9.012, 23.674], [2.683, 0.273, 21.664], [6.576, 2.085, 19.727], [3.466, 5.294, 15.877], [1.367, 6.676, 14.916], [7.93, 0.704, 13.98], [3.308, 7.344, 15.205], [8.784, 0.572, 15.694], [1.188, 0.29, 17.843], [1.344, 0.364, 15.762], [4.608, 1.511, 14.286], [10.203, 5.042, 16.266], [1.601, 4.126, 15.67], [0.849, 3.81, 13.759], [8.077, 4.44, 15.76], [0.585, 8.112, 12.577], [3.857, 3.587, 18.033], [10.142, 8.017, 14.472], [5.262, 1.725, 16.15], [9.049, 7.175, 18.067], [-0.052, 0.175, 14.463], [3.763, 0.341, 17.941], [4.775, 8.655, 11.354], [2.448, 9.442, 15.277], [9.17, 10.155, 11.866], [5.102, 5.506, 17.872], [6.391, 6.008, 16.128]]}, "run_times": ["melt and quench of 2 cells with the learned potential PET-MAD, 64 runs (169 atoms): 2,095 to 5,695 s each on 4 vCPUs (AMD EPYC, Intel Xeon).", "r²SCAN relaxation, 127 runs (169 atoms): 546 to 6,864 s each on 16 vCPUs (AMD EPYC, Intel Xeon).", "HSE06 single point, 4 runs (169 atoms): 672 to 1,962 s each on 16 vCPUs (AMD EPYC, Intel Xeon).", "r²SCAN relaxation, with no result as it passed its time limit: 21,604 s on 16 vCPUs (Intel Xeon)."]}